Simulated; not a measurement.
{"formula": "FrGd2F7", "space_group": "Cmmm", "property": "refractive index and optical absorption", "method": {"name": "r²SCAN by independent particles, moved to HSE06's gap, without excitons, local fields, phonons or spin–orbit coupling", "program": "dft", "known_error": "We have no test on magnets, and in our tests on 54 other crystals with direct gaps over 1.2 eV, it missed the refractive index measured below the gap by 3% on average."}, "notes": ["In a magnet one shift for all transitions is crude, and those within an ion's own shell, which colour many such crystals, are missing. r²SCAN misplaces the f levels of Gd, so the transitions from or to them are unreliable.", "Spin–orbit coupling, which is left out, narrows the band gap by an estimated 0.28 eV, and may move the onsets by as much.", "The onsets rest on HSE06's gap, which is too narrow in such halides, and leave out excitons, which lower a real edge and so take back part of that error. In our tests on five, that gap lay from 1.5 eV under the measured edge of absorption to 0.3 above it.", "The remaining notes are on the crystal's structure and ground state.", "Nearly all the compounds of Fr from which the hull is built are copies of like elements' compounds, so a missing competing phase is likelier than usual.", "The gap of a halide in r²SCAN is typically 25 to 35% too narrow, by our tests.", "With spin–orbit coupling a gap in r²SCAN is usually too narrow, so it needn't be nearer the real one than the gap without.", "r²SCAN can choose the wrong magnetic order, or give one to a crystal that really has none."], "caution": "The crystal's structure or ground state is in some doubt; see the notes after the results.", "values": {"refractive_index_at_long_wavelengths": 1.5, "electronic_permittivity": 2.25, "refractive_index_at_589_nm": 1.51, "refractive_index_at_589_nm_by_polarisation": {"along a": 1.51, "along b": 1.51, "along c": 1.5}, "birefringence_at_long_wavelengths": 0.011, "birefringence_at_589_nm": 0.011, "abbe_number": 96, "onset_of_direct_absorption_at_1_per_μm_eV": 8.67, "onset_above_band_gap_eV": 0.32, "onset_of_direct_absorption_at_10_per_μm_eV": 8.84, "direct_absorption_at_589_nm_per_μm": 0, "efficiency_of_an_ideal_solar_cell_0.5_μm_thick_by_direct_absorption_percent": 0.0}, "structure": {"cell": {"a": 7.139, "b": 11.801, "c": 4.487}, "sites": [["Fr", "2a", 0, 0, 0], ["Gd", "4j", 0, 0.3086, 0.5], ["F", "2c", 0.5, 0, 0.5], ["F", "4i", 0, 0.2989, 0], ["F", "8q", 0.1886, 0.1494, 0.5]], "relaxed_in": "r²SCAN", "starting_structure": "a guess, made by putting other elements into another crystal's structure, with its cell estimated from like compounds, by learned potentials and a fit to DFT's volumes"}, "ground_state": {"method": "r²SCAN", "program": "dft", "energy_above_hull_meV_per_atom": 0, "magnetic_order": "antiferromagnetic", "kind_of_order_is_decided_in_this_method": false}, "notes_on_the_results": {"notes": ["Every transition is moved up by 2.07 eV, which makes the least direct gap 8.40 eV, as in HSE06. The band gap in HSE06 is 8.35 eV, and without phonons nothing is absorbed between the two.", "The transition across r²SCAN's least direct gap is forbidden or nearly so: its Kane energy 2|p|²/m is under 0.01 eV. The first transition at that point whose mean Kane energy is 1 eV or more lies 0.82 eV higher.", "The polarisations' onsets lie close together: their spread, from where one reaches 1 per μm to where all do, is 0.06 eV.", "Up to 15 eV, the mean ε₂, smoothed by 0.1 eV, has peaks of 1.7 at 10.8 eV and 3.4 at 13.3 eV.", "The remaining notes are on the crystal's structure and ground state.", "The magnetic order is undecided, since the lowest states are too close to rank with confidence.", "The gap depends on the order: in r²SCAN and on the same k-points, another state, with a net moment of 14.0 μB per formula unit, has a gap that is 0.08 eV narrower."]}, "run_times": {"this_property": ["HSE06 single point with band energies (20 atoms, 16 k-points, bands at 3 k-points, spin-polarised): 23 s on 32 vCPUs (AMD EPYC).", "r²SCAN single point with independent-particle optics, 2 runs (20 atoms, 128 k-points, spin-polarised): 40 s (1 k-point for the optics, 97 empty bands) and 12 min (128 empty bands, k·p interpolation between the k-points) on 16 vCPUs (Intel Xeon).", "Together these used 3.5 vCPU-hours."]}}